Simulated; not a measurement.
{"material": "Os(0001) on Si₂N₂O(110) (sinoite structure)", "family": "metal films on covalent crystals", "design": {"metal": "Os(0001)", "substrate": "Si2N2O(110)"}, "interface": "Os(0001) on Si₂N₂O(110) (sinoite structure)", "metal_structure": "hcp", "model": "A clean film on a clean face, at 0 K. It is strained to a common cell with at least six of its atoms to a layer, and never to a smaller one or a multiple of that, even where the two lattices match, so it usually meets the face at many different sites. The work of adhesion is the work to part them, or twice the metal's surface energy if that is less. The contact angle follows from it by the Young–Dupré equation.", "method": "r²SCAN+rVV10 with PAW at 450 eV, in the DFT code. The learned potential PET-MAD searched for the face's reconstruction and the film's placing, and DFT relaxed the lowest that it found, with the ceramic's lower half held and the film's outer layers rigid. There is no dipole correction. Each material's crystal and surface energy, and an insulator's band edges, were calculated once beforehand, and aren't among this design's timed runs.", "check_against_measurements": {"summary": "This method failed its check. The work of adhesion was compared with published wetting, mostly read at second hand. Nearly all is of liquid drops, whose works were divided by 0.78, the median ratio of the liquids' measured tensions to the calculated surface energies. On 27 pairs, changes were 0.65 J/m² off, where 0.45 was allowed and predicting none gives 0.61, and the values were 0.7 J/m² too high on average, perhaps because the measured faces were oxidised. Changes of metal on one crystal were 0.44 off, against 0.70, and changes of crystal 0.92, against 0.36. The angle was not scored, and the height and the barrier are unchecked. Only six of the listed crystals were compared, and no film of Sb, Bi or a compound.", "properties": {}}, "work_of_adhesion_J_per_m2": 2.23, "work_to_part_J_per_m2": 2.23, "work_to_part_before_sides_relax_J_per_m2": 3.36, "work_to_part_by_PET_MAD_J_per_m2": 1.65, "given_back_as_sides_relax_J_per_m2": {"film": 0.16, "ceramic": 0.96}, "contact_angle_degrees": 113, "metal_surface_energy_J_per_m2": 3.64, "ceramic_surface_energy_mean_of_both_faces_J_per_m2": 2.17, "first_layer_above_highest_ceramic_atom_angstrom": 1.88, "first_layer_to_nearest_ceramic_atom": {"Os–N": {"least_angstrom": 2.05, "mean_angstrom": 2.84, "film_atoms": 15, "film_atoms_near_the_least": 5, "near_means_within_angstrom": 0.35}, "Os–Si": {"least_angstrom": 2.31, "mean_angstrom": 2.92, "film_atoms": 15, "film_atoms_near_the_least": 5, "near_means_within_angstrom": 0.35}, "Os–O": {"least_angstrom": 2.45, "mean_angstrom": 3.31, "film_atoms": 15, "film_atoms_near_the_least": 1, "near_means_within_angstrom": 0.35}}, "in_the_top_angstrom_of_a_cell_of_the_bare_face": "1 N, 1 Si and 1 O", "area_angstrom2": 101.0, "film_principal_strains": [0.0644, -0.02], "angle_as_laid_between_film_shortest_in_plane_bond_and_face_shortest_repeat_degrees": 15.1, "k_mesh": [3, 3, 1], "electron_barrier_with_HSE06_edges_eV": 4.16, "ceramic_HSE06_gap_on_its_mesh_eV": 6.68, "barrier_range_over_the_middle_atoms_eV": 0.42, "barrier_definition": "The bulk's HSE06 conduction edge, lined up on the electrostatic potential at the slab's middle atoms, less the slab's r²SCAN+rVV10 Fermi level. The range is the span of those atoms' line-ups. That span is between single sites of a thin, relaxed slab, and isn't the mean's error. In 173 test designs the innermost atoms alone moved the mean by at most about 0.25 eV.", "bulk_HSE06_and_r2SCAN_edges_seconds_on_16_CPUs": 11, "crystals": ["Si₂N₂O is indexed in Cmc21, with a = 8.867 Å, b = 5.481 Å, c = 4.845 Å, as DFT relaxed it. It started from the Crystallography Open Database's entry 2000185, which PET-MAD relaxed first."], "structure_relaxed_by_PET_MAD": {"cell_angstrom": [[9.69, 0.0, 0.0], [0.0, 10.424, 0.0], [0.0, 0.0, 27.289]], "elements": ["N", "N", "N", "N", "Si", "Si", "Si", "Si", "O", "O", "O", "O", "N", "N", "N", "N", "Si", "Si", "Si", "Si", "Si", "Si", "Si", "Si", "N", "N", "N", "N", "O", "O", "O", "O", "Si", "Si", "Si", "Si", "N", "N", "N", "N", "N", "N", "N", "N", "Si", "Si", "Si", "Si", "O", "O", "O", "O", "N", "N", "N", "N", "Si", "Si", "Si", "Si", "Si", "Si", "Si", "Si", "N", "N", "N", "N", "O", "O", "O", "O", "Si", "Si", "Si", "Si", "N", "N", "N", "N", "Os", "Os", "Os", "Os", "Os", "Os", "Os", "Os", "Os", "Os", "Os", "Os", "Os", "Os", "Os", "Os", "Os", "Os", "Os", "Os", "Os", "Os", "Os", "Os", "Os", "Os", "Os", "Os", "Os", "Os", "Os", "Os", "Os", "Os", "Os", "Os", "Os", "Os", "Os", "Os", "Os", "Os", "Os", "Os", "Os", "Os", "Os", "Os", "Os", "Os", "Os", "Os", "Os", "Os", "Os", "Os", "Os", "Os", "Os", "Os"], "positions_angstrom": [[0.734, 3.495, 5.5], [0.734, 8.707, 5.5], [5.579, 3.495, 5.5], [5.579, 8.707, 5.5], [2.236, 3.856, 5.913], [2.236, 9.068, 5.913], [7.081, 3.856, 5.913], [7.081, 9.068, 5.913], [2.818, 0.126, 6.029], [2.818, 5.338, 6.029], [7.663, 0.126, 6.029], [7.663, 5.338, 6.029], [3.185, 2.692, 6.653], [3.185, 7.904, 6.653], [8.03, 2.692, 6.653], [8.03, 7.904, 6.653], [4.88, 2.925, 6.9], [4.88, 8.137, 6.9], [0.035, 2.925, 6.9], [0.035, 8.137, 6.9], [2.43, 1.242, 7.186], [2.43, 6.454, 7.186], [7.275, 1.242, 7.186], [7.275, 6.454, 7.186], [0.75, 1.427, 7.472], [0.75, 6.64, 7.472], [5.595, 1.427, 7.472], [5.595, 6.64, 7.472], [0.222, 4.005, 8.137], [0.222, 9.217, 8.137], [5.067, 4.005, 8.137], [5.067, 9.217, 8.137], [4.843, 0.339, 8.589], [4.843, 5.551, 8.589], [9.688, 0.339, 8.589], [9.688, 5.551, 8.589], [3.167, 0.718, 8.65], [3.167, 5.931, 8.65], [8.012, 0.718, 8.65], [8.012, 5.931, 8.65], [0.746, 0.547, 10.141], [0.733, 5.749, 10.128], [5.616, 0.511, 10.118], [5.601, 5.703, 10.116], [2.428, 0.895, 10.195], [2.412, 6.124, 10.194], [7.285, 0.893, 10.221], [7.266, 6.091, 10.219], [2.664, 2.434, 10.649], [2.683, 7.638, 10.7], [7.539, 2.38, 10.843], [7.561, 7.59, 10.787], [3.154, 5.003, 11.279], [3.192, 10.216, 11.287], [7.99, 5.004, 11.365], [8.05, 10.212, 11.318], [4.869, 10.408, 11.573], [4.836, 5.177, 11.566], [0.03, 10.458, 11.619], [-0.016, 5.266, 11.606], [2.362, 3.557, 11.79], [2.472, 8.756, 11.872], [7.255, 3.539, 11.962], [7.316, 8.757, 11.903], [0.689, 3.783, 12.091], [0.804, 9.029, 12.142], [5.554, 3.74, 12.18], [5.64, 8.99, 12.158], [0.32, 1.176, 12.8], [0.36, 6.449, 12.68], [5.13, 1.148, 12.675], [5.18, 6.341, 12.634], [4.685, 2.633, 13.214], [4.929, 7.834, 13.238], [9.753, 2.736, 13.31], [9.769, 7.966, 13.302], [3.0, 2.984, 13.249], [3.264, 8.199, 13.268], [8.039, 3.045, 13.467], [8.088, 8.347, 13.4], [6.609, 4.709, 15.462], [8.499, 6.749, 15.419], [7.902, 9.413, 15.287], [7.308, 12.39, 15.321], [11.144, 6.047, 15.392], [10.495, 8.798, 15.423], [9.894, 11.488, 15.332], [9.127, 4.005, 15.322], [13.72, 5.355, 15.42], [13.02, 8.148, 15.326], [12.484, 10.928, 15.443], [11.915, 3.22, 15.225], [15.643, 7.484, 15.405], [15.05, 10.284, 15.403], [14.462, 13.07, 15.526], [7.693, 3.445, 17.476], [9.629, 5.543, 17.449], [8.97, 8.356, 17.468], [8.347, 11.105, 17.408], [12.196, 4.821, 17.438], [11.567, 7.613, 17.476], [10.936, 10.448, 17.506], [10.288, 13.212, 17.384], [14.807, 4.235, 17.534], [14.137, 6.962, 17.451], [13.51, 9.698, 17.469], [12.834, 12.516, 17.478], [7.042, 6.227, 17.519], [6.41, 9.063, 17.451], [15.482, 11.772, 17.492], [6.622, 4.644, 19.633], [8.56, 6.729, 19.633], [7.914, 9.508, 19.633], [7.268, 12.288, 19.633], [11.144, 6.034, 19.633], [10.498, 8.814, 19.633], [9.852, 11.593, 19.633], [9.206, 3.949, 19.633], [13.728, 5.339, 19.633], [13.082, 8.118, 19.633], [12.436, 10.898, 19.633], [11.79, 3.254, 19.633], [15.666, 7.424, 19.633], [15.02, 10.203, 19.633], [14.374, 12.983, 19.633], [7.699, 3.486, 21.789], [9.636, 5.57, 21.789], [8.99, 8.35, 21.789], [8.345, 11.13, 21.789], [12.22, 4.875, 21.789], [11.574, 7.655, 21.789], [10.928, 10.435, 21.789], [10.282, 13.215, 21.789], [14.804, 4.18, 21.789], [14.158, 6.96, 21.789], [13.512, 9.74, 21.789], [12.866, 12.52, 21.789], [7.053, 6.265, 21.789], [6.407, 9.045, 21.789], [15.45, 11.825, 21.789]]}, "structure_relaxed_by_DFT": {"cell_angstrom": [[9.69, 0.0, 0.0], [0.0, 10.424, 0.0], [0.0, 0.0, 27.289]], "elements": ["N", "N", "N", "N", "Si", "Si", "Si", "Si", "O", "O", "O", "O", "N", "N", "N", "N", "Si", "Si", "Si", "Si", "Si", "Si", "Si", "Si", "N", "N", "N", "N", "O", "O", "O", "O", "Si", "Si", "Si", "Si", "N", "N", "N", "N", "N", "N", "N", "N", "Si", "Si", "Si", "Si", "O", "O", "O", "O", "N", "N", "N", "N", "Si", "Si", "Si", "Si", "Si", "Si", "Si", "Si", "N", "N", "N", "N", "O", "O", "O", "O", "Si", "Si", "Si", "Si", "N", "N", "N", "N", "Os", "Os", "Os", "Os", "Os", "Os", "Os", "Os", "Os", "Os", "Os", "Os", "Os", "Os", "Os", "Os", "Os", "Os", "Os", "Os", "Os", "Os", "Os", "Os", "Os", "Os", "Os", "Os", "Os", "Os", "Os", "Os", "Os", "Os", "Os", "Os", "Os", "Os", "Os", "Os", "Os", "Os", "Os", "Os", "Os", "Os", "Os", "Os", "Os", "Os", "Os", "Os", "Os", "Os", "Os", "Os", "Os", "Os", "Os", "Os"], "positions_angstrom": [[0.734, 3.495, 5.5], [0.734, 8.707, 5.5], [5.579, 3.495, 5.5], [5.579, 8.707, 5.5], [2.236, 3.856, 5.913], [2.236, 9.068, 5.913], [7.081, 3.856, 5.913], [7.081, 9.068, 5.913], [2.818, 0.126, 6.029], [2.818, 5.338, 6.029], [7.663, 0.126, 6.029], [7.663, 5.338, 6.029], [3.185, 2.692, 6.653], [3.185, 7.904, 6.653], [8.03, 2.692, 6.653], [8.03, 7.904, 6.653], [4.88, 2.925, 6.9], [4.88, 8.137, 6.9], [0.035, 2.925, 6.9], [0.035, 8.137, 6.9], [2.43, 1.242, 7.186], [2.43, 6.454, 7.186], [7.275, 1.242, 7.186], [7.275, 6.454, 7.186], [0.75, 1.427, 7.472], [0.75, 6.64, 7.472], [5.595, 1.427, 7.472], [5.595, 6.64, 7.472], [0.222, 4.005, 8.137], [0.222, 9.217, 8.137], [5.067, 4.005, 8.137], [5.067, 9.217, 8.137], [4.843, 0.339, 8.589], [4.843, 5.551, 8.589], [9.688, 0.339, 8.589], [9.688, 5.551, 8.589], [3.167, 0.718, 8.65], [3.167, 5.931, 8.65], [8.012, 0.718, 8.65], [8.012, 5.931, 8.65], [0.736, 0.558, 10.148], [0.725, 5.761, 10.131], [5.615, 0.519, 10.122], [5.598, 5.705, 10.124], [2.424, 0.888, 10.185], [2.41, 6.116, 10.19], [7.289, 0.886, 10.223], [7.268, 6.084, 10.218], [2.67, 2.429, 10.604], [2.715, 7.619, 10.697], [7.578, 2.368, 10.838], [7.609, 7.574, 10.773], [3.138, 4.973, 11.251], [3.193, 10.209, 11.268], [7.986, 5.004, 11.372], [8.045, 10.2, 11.324], [4.876, 10.363, 11.561], [4.819, 5.127, 11.547], [0.025, 10.452, 11.623], [-0.014, 5.266, 11.608], [2.341, 3.532, 11.75], [2.476, 8.75, 11.847], [7.254, 3.527, 11.944], [7.328, 8.73, 11.889], [0.669, 3.759, 12.048], [0.802, 9.008, 12.089], [5.54, 3.67, 12.124], [5.641, 8.915, 12.085], [0.282, 1.157, 12.845], [0.414, 6.421, 12.709], [5.122, 1.046, 12.734], [5.087, 6.246, 12.683], [4.675, 2.576, 13.196], [4.934, 7.793, 13.216], [9.756, 2.75, 13.31], [9.8, 7.966, 13.284], [2.979, 2.938, 13.197], [3.279, 8.234, 13.261], [8.026, 3.056, 13.463], [8.106, 8.316, 13.392], [6.599, 4.692, 15.412], [8.468, 6.825, 15.361], [7.896, 9.428, 15.274], [7.285, 12.426, 15.274], [11.11, 6.077, 15.342], [10.473, 8.798, 15.412], [9.861, 11.491, 15.29], [9.102, 4.022, 15.306], [13.7, 5.388, 15.371], [12.995, 8.158, 15.309], [12.45, 10.937, 15.389], [11.89, 3.229, 15.176], [15.609, 7.515, 15.389], [15.032, 10.306, 15.362], [14.439, 13.083, 15.503], [7.673, 3.452, 17.423], [9.612, 5.584, 17.379], [8.95, 8.366, 17.429], [8.319, 11.136, 17.356], [12.171, 4.841, 17.364], [11.55, 7.648, 17.43], [10.91, 10.466, 17.43], [10.274, 13.242, 17.359], [14.78, 4.252, 17.457], [14.122, 6.994, 17.412], [13.482, 9.72, 17.396], [12.812, 12.536, 17.424], [7.02, 6.267, 17.454], [6.39, 9.077, 17.4], [15.457, 11.809, 17.437], [6.602, 4.674, 19.526], [8.54, 6.758, 19.526], [7.894, 9.538, 19.526], [7.248, 12.318, 19.526], [11.124, 6.064, 19.526], [10.478, 8.843, 19.526], [9.832, 11.623, 19.526], [9.186, 3.979, 19.526], [13.708, 5.369, 19.526], [13.062, 8.148, 19.526], [12.416, 10.928, 19.526], [11.77, 3.284, 19.526], [15.646, 7.454, 19.526], [15.0, 10.233, 19.526], [14.354, 13.013, 19.526], [7.679, 3.515, 21.682], [9.617, 5.6, 21.682], [8.971, 8.38, 21.682], [8.325, 11.16, 21.682], [12.201, 4.905, 21.682], [11.555, 7.685, 21.682], [10.909, 10.465, 21.682], [10.263, 13.245, 21.682], [14.785, 4.21, 21.682], [14.139, 6.99, 21.682], [13.493, 9.77, 21.682], [12.847, 12.55, 21.682], [7.033, 6.295, 21.682], [6.387, 9.075, 21.682], [15.431, 11.855, 21.682]]}, "run_times": ["search of a film's placings with PET-MAD (140 atoms): 111 s on 16 vCPUs (Intel Xeon).", "r²SCAN+rVV10 relaxation of a slab, 5 runs (60 to 140 atoms): 81 to 837 s each on 16 vCPUs (AMD EPYC, Intel Xeon).", "r²SCAN+rVV10 levels of a slab (140 atoms): 220 s on 16 vCPUs (AMD EPYC)."]}